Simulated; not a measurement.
{"series": "Wurtzites with 8 La on cation sites, in a cell of 48 formula units, as a film at 0% strain", "what_changes": "the host", "about": "These values are gathered from the members' own records, and the series may have further members that aren't given here. A pair of members is compared in the methods that have both. The methods disagree on it if two put it in opposite orders, each by more than any stated margin, and it's otherwise too close to tell if one is within that margin. Signs are counted likewise. A percentage is null where the mean size is within the margin. Agreement between methods doesn't show that they're right.", "quantities": [{"quantity": "the wurtzite phase's gap, in eV", "methods_and_checks": ["DFT, from structures that the learned potential PET-MAD proposed. Each semilocal functional has its own relaxations, and any other method is a single point on those of r²SCAN+rVV10. A film is a bulk cell, strained from its own composition's stress-free wurtzite phase. The gap counts a defect's level. The nearest checks against measurements follow. The HSE06 gap, against AlScN, AlBN, AlYN and ZnMgO films: 12% off on 13 values (mark 10%); the changes are 39% off; 7 of 8 go the right way. This missed our marks."], "members": [{"member": "AlN", "r²SCAN+rVV10": 2.82, "r²SCAN": 2.84, "PBEsol": 2.26, "LDA": 2.36, "HSE06": 3.62}, {"member": "GaN", "r²SCAN+rVV10": 1.66, "r²SCAN": 1.66, "PBEsol": 1.24, "LDA": 1.38, "HSE06": 2.53}, {"member": "Al0.75Sc0.25N", "r²SCAN+rVV10": 2.5, "r²SCAN": 2.54, "PBEsol": 2.08, "LDA": 2.11, "HSE06": 3.28}, {"member": "Al0.67Sc0.33N", "r²SCAN+rVV10": 2.48, "r²SCAN": 2.5, "PBEsol": 2.1, "LDA": 2.12, "HSE06": 3.24}], "agreement": {"margin": 0.03, "all methods": {"on_each_member's_sign": {"agree": 4, "disagree": 0}, "on_each_pair's_order": {"agree": 5, "disagree": 0, "too_close_to_tell": 1}}, "r²SCAN against r²SCAN+rVV10": {"on_each_member's_sign": {"agree": 4, "disagree": 0}, "on_each_pair's_order": {"agree": 5, "disagree": 0, "too_close_to_tell": 1}, "mean_difference": 0.02, "mean_absolute_difference_as_percent_of_the_mean_size": 0.8, "mean_absolute_difference_in_changes_between_members_as_percent_of_their_mean_size": 3.4}, "PBEsol against r²SCAN+rVV10": {"on_each_member's_sign": {"agree": 4, "disagree": 0}, "on_each_pair's_order": {"agree": 5, "disagree": 0, "too_close_to_tell": 1}, "mean_difference": -0.445, "mean_absolute_difference_as_percent_of_the_mean_size": 18.8, "mean_absolute_difference_in_changes_between_members_as_percent_of_their_mean_size": 15.4}, "LDA against r²SCAN+rVV10": {"on_each_member's_sign": {"agree": 4, "disagree": 0}, "on_each_pair's_order": {"agree": 5, "disagree": 0, "too_close_to_tell": 1}, "mean_difference": -0.372, "mean_absolute_difference_as_percent_of_the_mean_size": 15.8, "mean_absolute_difference_in_changes_between_members_as_percent_of_their_mean_size": 16.3}, "HSE06 against r²SCAN+rVV10": {"on_each_member's_sign": {"agree": 4, "disagree": 0}, "on_each_pair's_order": {"agree": 5, "disagree": 0, "too_close_to_tell": 1}, "mean_difference": 0.802, "mean_absolute_difference_as_percent_of_the_mean_size": 33.9, "mean_absolute_difference_in_changes_between_members_as_percent_of_their_mean_size": 10.0}}}, {"quantity": "the barrier to uniform reversal by the layered hexagonal structure, in meV per formula unit", "methods_and_checks": ["DFT, from structures that the learned potential PET-MAD proposed. Each semilocal functional has its own relaxations, and any other method is a single point on those of r²SCAN+rVV10. A film is a bulk cell, strained from its own composition's stress-free wurtzite phase. A barrier is its top over the starting state, so it leaves out the larger climb from any lower structure on the way. Barriers have no measured values. The nearest checks against measurements follow, for r²SCAN+rVV10. The steepest slope of a uniform reversal's energy against its polarisation, in stress-free cells, against alloy films' coercive fields: 4.0 times as large on 9 values (mark 50%). This missed our marks. In clamped AlScN it's 6 times. Films switch by nuclei and moving walls. That slope's relative changes, against those of coercive fields: the changes are 39% off; 12 of 14 go the right way. This met our marks."], "members": [{"member": "AlN", "r²SCAN+rVV10": 436.2, "r²SCAN": 428.6, "PBEsol": 410.4, "LDA": 424.4, "HSE06": 431.5}, {"member": "GaN", "r²SCAN+rVV10": 448.9, "r²SCAN": 434.6, "PBEsol": 423.4, "LDA": 446.8, "HSE06": 444.4}, {"member": "Al0.75Sc0.25N", "r²SCAN+rVV10": 307.1, "r²SCAN": 307.0, "PBEsol": 270.0, "LDA": 274.1, "HSE06": 306.7}, {"member": "Al0.67Sc0.33N", "r²SCAN+rVV10": 254.2, "r²SCAN": 257.6, "PBEsol": 217.0, "LDA": 215.9, "HSE06": 255.4}], "agreement": {"margin": 2.0, "all methods": {"on_each_member's_sign": {"agree": 4, "disagree": 0}, "on_each_pair's_order": {"agree": 6, "disagree": 0}}, "r²SCAN against r²SCAN+rVV10": {"on_each_member's_sign": {"agree": 4, "disagree": 0}, "on_each_pair's_order": {"agree": 6, "disagree": 0}, "mean_difference": -4.65, "mean_absolute_difference_as_percent_of_the_mean_size": 1.8, "mean_absolute_difference_in_changes_between_members_as_percent_of_their_mean_size": 8.5}, "PBEsol against r²SCAN+rVV10": {"on_each_member's_sign": {"agree": 4, "disagree": 0}, "on_each_pair's_order": {"agree": 6, "disagree": 0}, "mean_difference": -31.4, "mean_absolute_difference_as_percent_of_the_mean_size": 8.7, "mean_absolute_difference_in_changes_between_members_as_percent_of_their_mean_size": 6.5}, "LDA against r²SCAN+rVV10": {"on_each_member's_sign": {"agree": 4, "disagree": 0}, "on_each_pair's_order": {"agree": 6, "disagree": 0}, "mean_difference": -21.3, "mean_absolute_difference_as_percent_of_the_mean_size": 5.9, "mean_absolute_difference_in_changes_between_members_as_percent_of_their_mean_size": 18.2}, "HSE06 against r²SCAN+rVV10": {"on_each_member's_sign": {"agree": 4, "disagree": 0}, "on_each_pair's_order": {"agree": 6, "disagree": 0}, "mean_difference": -2.1, "mean_absolute_difference_as_percent_of_the_mean_size": 0.7, "mean_absolute_difference_in_changes_between_members_as_percent_of_their_mean_size": 3.1}}}, {"quantity": "the barrier on the lowest free path found, in meV per formula unit", "methods_and_checks": ["DFT, from structures that the learned potential PET-MAD proposed. Each semilocal functional has its own relaxations, and any other method is a single point on those of r²SCAN+rVV10. A film is a bulk cell, strained from its own composition's stress-free wurtzite phase. A barrier is its top over the starting state, so it leaves out the larger climb from any lower structure on the way. On a free path the rows of atoms needn't reverse in step, so its barrier depends on the cell's size. The main method is r²SCAN+rVV10. The other methods have only the saddle that is highest in the main one. Barriers have no measured values. The nearest checks against measurements follow, for r²SCAN+rVV10. The steepest slope of a uniform reversal's energy against its polarisation, in stress-free cells, against alloy films' coercive fields: 4.0 times as large on 9 values (mark 50%). This missed our marks. In clamped AlScN it's 6 times. Films switch by nuclei and moving walls. That slope's relative changes, against those of coercive fields: the changes are 39% off; 12 of 14 go the right way. This met our marks."], "members": [{"member": "AlN", "r²SCAN+rVV10": 44.3, "r²SCAN": 40.5, "PBEsol": 44.7, "LDA": 46.6, "HSE06": 40.4}, {"member": "GaN", "r²SCAN+rVV10": 70.0, "r²SCAN": 61.6, "PBEsol": 64.3, "LDA": 71.2, "HSE06": 57.7}, {"member": "Al0.75Sc0.25N", "r²SCAN+rVV10": 27.3, "r²SCAN": 23.2, "PBEsol": 30.3, "LDA": 31.5, "HSE06": 22.7}, {"member": "Al0.67Sc0.33N", "r²SCAN+rVV10": 35.7, "r²SCAN": 33.0, "PBEsol": 32.4, "LDA": 34.6, "HSE06": 31.3}], "agreement": {"margin": 2.0, "all methods": {"on_each_member's_sign": {"agree": 4, "disagree": 0}, "on_each_pair's_order": {"agree": 6, "disagree": 0}}, "r²SCAN against r²SCAN+rVV10": {"on_each_member's_sign": {"agree": 4, "disagree": 0}, "on_each_pair's_order": {"agree": 6, "disagree": 0}, "mean_difference": -4.75, "mean_absolute_difference_as_percent_of_the_mean_size": 10.7, "mean_absolute_difference_in_changes_between_members_as_percent_of_their_mean_size": 12.7}, "PBEsol against r²SCAN+rVV10": {"on_each_member's_sign": {"agree": 4, "disagree": 0}, "on_each_pair's_order": {"agree": 6, "disagree": 0}, "mean_difference": -1.4, "mean_absolute_difference_as_percent_of_the_mean_size": 7.0, "mean_absolute_difference_in_changes_between_members_as_percent_of_their_mean_size": 21.8}, "LDA against r²SCAN+rVV10": {"on_each_member's_sign": {"agree": 4, "disagree": 0}, "on_each_pair's_order": {"agree": 6, "disagree": 0}, "mean_difference": 1.65, "mean_absolute_difference_as_percent_of_the_mean_size": 5.0, "mean_absolute_difference_in_changes_between_members_as_percent_of_their_mean_size": 12.4}, "HSE06 against r²SCAN+rVV10": {"on_each_member's_sign": {"agree": 4, "disagree": 0}, "on_each_pair's_order": {"agree": 6, "disagree": 0}, "mean_difference": -6.3, "mean_absolute_difference_as_percent_of_the_mean_size": 14.2, "mean_absolute_difference_in_changes_between_members_as_percent_of_their_mean_size": 18.6}}}, {"quantity": "the polarisation that reverses by the layered hexagonal structure, in μC/cm²", "methods_and_checks": ["DFT, from structures that the learned potential PET-MAD proposed. Each semilocal functional has its own relaxations, and any other method is a single point on those of r²SCAN+rVV10. A film is a bulk cell, strained from its own composition's stress-free wurtzite phase. The nearest checks against measurements follow, for r²SCAN+rVV10. The polarisation, against the remanent one of AlScN, AlBN, AlYN, AlGdN, GaScN and ZnMgO films: 7% off on 15 values (mark 10%); the changes are 37% off; 6 of 6 go the right way. This met our marks."], "members": [{"member": "AlN", "r²SCAN+rVV10": 122.3, "r²SCAN": 121.9, "PBEsol": 121.1, "LDA": 123.1}, {"member": "GaN", "r²SCAN+rVV10": 120.3, "r²SCAN": 119.6, "PBEsol": 119.8, "LDA": 122.2}, {"member": "Al0.75Sc0.25N", "r²SCAN+rVV10": 104.1, "r²SCAN": 104.0, "PBEsol": 102.4, "LDA": 103.7}, {"member": "Al0.67Sc0.33N", "r²SCAN+rVV10": 95.4, "r²SCAN": 95.6, "PBEsol": 93.6, "LDA": 94.5}], "agreement": {"margin": 0.3, "all methods": {"on_each_member's_sign": {"agree": 4, "disagree": 0}, "on_each_pair's_order": {"agree": 6, "disagree": 0}}, "r²SCAN against r²SCAN+rVV10": {"on_each_member's_sign": {"agree": 4, "disagree": 0}, "on_each_pair's_order": {"agree": 6, "disagree": 0}, "mean_difference": -0.25, "mean_absolute_difference_as_percent_of_the_mean_size": 0.3, "mean_absolute_difference_in_changes_between_members_as_percent_of_their_mean_size": 3.1}, "PBEsol against r²SCAN+rVV10": {"on_each_member's_sign": {"agree": 4, "disagree": 0}, "on_each_pair's_order": {"agree": 6, "disagree": 0}, "mean_difference": -1.3, "mean_absolute_difference_as_percent_of_the_mean_size": 1.2, "mean_absolute_difference_in_changes_between_members_as_percent_of_their_mean_size": 4.5}, "LDA against r²SCAN+rVV10": {"on_each_member's_sign": {"agree": 4, "disagree": 0}, "on_each_pair's_order": {"agree": 6, "disagree": 0}, "mean_difference": 0.35, "mean_absolute_difference_as_percent_of_the_mean_size": 0.9, "mean_absolute_difference_in_changes_between_members_as_percent_of_their_mean_size": 9.9}}}]}